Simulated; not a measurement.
{"formula": "Y3Ni2Au", "space_group": "P4/mmm", "property": "relaxed structure and formation energy", "method": {"name": "r²SCAN", "program": "dft", "known_error": "On alloys and other crystals with few anions or none in our tests, it missed measured formation enthalpies by 0.05 eV per atom and volumes by 1.5% on average. Its competing phases and elements may have used any of our builds. Put on one zero, their energies agreed within 0.13 meV per atom in nine of ten, but about one magnetic run in fifty ended in another state."}, "notes": ["A learned potential took the relaxation's first steps, and DFT finished it. No distortion of lower symmetry was looked for, except any that an order of spins or orbitals brings, so the crystal may be unstable against one.", "The values with spin–orbit coupling rest on a further run, with no atom moved. All the others leave it out.", "The hull is built from a list of measured and predicted phases of these elements, in the same method. Most of those were relaxed by a learned potential and then loosely by DFT, which in a few left the potential's cell as it was.", "In our tests the cohesive energies of 22 transition metals missed by 0.4 eV per atom on average, and a compound carries its elements' errors in proportion.", "The states at the Fermi level are averaged over about 0.1 eV.", "A label such as Y1 counts that element's sites, in the structure's order.", "The formation energy is relative to hcp Y (ferromagnetic in r²SCAN, unlike the real metal; the moments lower that metal by about 40 meV per Y atom), ferromagnetic fcc Ni and fcc Au.", "Our list of phases has no other structure of this formula, so none was compared."], "values": {"formation_energy_eV_per_atom": -0.503, "energy_above_hull_meV_per_atom": 65, "cohesive_energy_eV_per_atom": 4.68, "band_gap_eV": 0.0, "states_at_fermi_level_per_eV_per_atom": 0.67, "unenhanced_sommerfeld_coefficient_mJ_per_K2_per_mol_of_atoms": 1.58, "density_g_per_cm3": 7.86, "volume_Å3_per_atom": 20.45, "magnetic_order": "none", "formation_energy_with_spin_orbit_eV_per_atom": -0.512, "band_gap_with_spin_orbit_eV": 0.0, "states_at_fermi_level_with_spin_orbit_per_eV_per_atom": 0.66, "dimensions_of_bonding": 3, "is_polar": false, "nearest_neighbours_Å": {"Y–Ni": 2.93, "Y–Au": 3.08}, "neighbours": {"Y1": "8 Ni at 2.94 Å and 6 Y (2 at 3.32 and 4 at 3.43 Å)", "Y2": "4 Ni at 2.93 Å, 4 Au at 3.08 Å and 5 Y (1 at 3.32 and 4 at 3.43 Å)", "Ni": "8 Y (4 at 2.93 and 4 at 2.94 Å) and 5 Ni (1 at 3.34 and 4 at 3.43 Å)", "Au": "8 Y at 3.08 Å and 4 Au at 3.43 Å"}, "shortest_distances_of_other_pairs_Å": {"Ni–Au": 3.55}, "lowest_mixture_of_other_formulas": [{"formula": "YNi", "space_group": "Pnma", "share_of_atoms": 0.667, "formation_energy_eV_per_atom": -0.374, "structure_is_from": "the Materials Project"}, {"formula": "YAu", "space_group": "Cmcm", "share_of_atoms": 0.333, "formation_energy_eV_per_atom": -0.957, "structure_is_from": "the Materials Project"}], "energy_above_that_mixture_meV_per_atom": 65}, "structure": {"cell": {"a": 3.427, "c": 10.449}, "sites": [["Y", "1a", 0, 0, 0], ["Y", "2g", 0, 0, 0.3181], ["Ni", "2h", 0.5, 0.5, 0.1598], ["Au", "1d", 0.5, 0.5, 0.5]], "relaxed_in": "r²SCAN", "before_relaxation": {"source": "a calculated one from the Alexandria database", "space_group": "P4/mmm", "cell": {"a": 3.474, "c": 10.395}, "sites": [["Y", "1a", 0, 0, 0], ["Y", "2g", 0, 0, 0.3191], ["Ni", "2h", 0.5, 0.5, 0.1601], ["Au", "1d", 0.5, 0.5, 0.5]]}}, "notes_on_the_results": {"notes": ["No lower state came from starting with parallel or opposed spins."]}, "run_times": {"relaxation_and_ground_state": ["The learned potential PET-OMat, first guess at the structure, which DFT may not use (6 atoms): 10 s on 4 vCPUs (AMD EPYC).", "r²SCAN single point, 11 runs: from 8 s (6 atoms, 256 k-points, light settings) to 31 s (12 atoms, 128 k-points, spin-polarised, light settings) on 4 vCPUs (AMD EPYC), summing to 2.8 min.", "r²SCAN relaxation (6 atoms, 324 k-points, 5 steps): 20 s on 4 vCPUs (AMD EPYC).", "r²SCAN relaxation (6 atoms, 726 k-points, 4 steps): 10 s on 16 vCPUs (AMD EPYC).", "r²SCAN single point with band energies (6 atoms, 384 k-points, bands at 196 k-points): 12 s on 4 vCPUs (AMD EPYC).", "r²SCAN single point with density of states (6 atoms, 144 k-points, 1,152-point k-mesh for the density of states): 15 s on 4 vCPUs (AMD EPYC).", "r²SCAN+SOC single point with density of states (6 atoms, 144 k-points, 1,152-point k-mesh for the density of states): 17 s on 16 vCPUs (AMD EPYC).", "Together these used 22 vCPU-minutes."]}}